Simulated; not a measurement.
{"formula": "GdFeO3", "space_group": "Pnma", "property": "relaxed structure and ground state", "method": {"name": "LAK", "program": "VASP 6.6.1", "in_general": "The crystal is relaxed with density functional theory in VASP, a plane-wave PAW code, using LAK, a meta-GGA functional, with spin. DFT starts from a learned potential's guess (PET-MAD or PET-OMat) where that lies near the starting structure, and from the starting structure too where the guess goes far. A few collinear magnetic orders are tried wherever a moment survives, and the relaxation keeps the starting symmetry unless such an order lowers it. All this is at 0 K, for perfectly ordered crystals, without zero-point energy, spin–orbit coupling, a Hubbard U or long-range dispersion forces. VASP gives the energies, forces and stresses, and our own optimiser moves the atoms and the cell, with the stress corrected for the finite cutoff."}, "structure": {"cell": {"a": 5.669, "b": 7.731, "c": 5.39}, "sites": [["Gd", "4c", 0.0639, 0.25, 0.4842], ["Fe", "4a", 0, 0, 0], ["O", "4c", 0.4654, 0.25, 0.6028], ["O", "8d", 0.1982, 0.5533, 0.6969]], "relaxed_in": "LAK", "starting_structure": "a measured one from the Crystallography Open Database", "before_relaxation": {"space_group": "Pnma", "cell": {"a": 5.609, "b": 7.669, "c": 5.349}, "sites": [["Gd", "4c", 0.0629, 0.25, 0.4846], ["Fe", "4a", 0, 0, 0], ["O", "4c", 0.4569, 0.25, 0.6116], ["O", "8d", 0.1979, 0.5521, 0.696]]}}, "values": {"volume_Å3_per_atom": 11.81, "density_g_per_cm3": 7.34, "formation_energy_eV_per_atom": -2.814, "band_gap_eV": 2.14, "least_direct_gap_eV": 2.14, "magnetic_order": "antiferromagnetic", "net_spin_moment_μB_per_formula_unit": 0.0, "largest_atomic_spin_moment_μB": 6.91}, "measured": ["Measured at an unlisted temperature: a = 5.609 Å, b = 7.669 Å and c = 5.349 Å (Blasco et al., Journal of Solid State Chemistry 179, 898, 2006; COD 1528359). The relaxed volume is 2.7% larger. In the measured cell, the relaxed fractional coordinates put every atom within 0.07 Å of its measured place."], "notes_on_the_results": {"notes": ["Relaxed GdFeO₃: space group Pnma, 20 atoms in the primitive cell, 11.81 Å³ per atom, 7.34 g/cm³", "Neighbours: Gd has 8 O at 2.29 to 2.72 Å [1 more O at 3.21 Å]. Fe has 6 O (2 at 2.02, 2 at 2.03 and 2 at 2.05 Å) [FeO₆ octahedron]. O1 has 2 Fe at 2.02 Å (146° apart) and 2 Gd at 2.29 and 2.36 Å. O2 has 2 Fe at 2.03 and 2.05 Å (147° apart) and 3 Gd (1 at 2.34, 1 at 2.56 and 1 at 2.72 Å). The shortest Gd–Fe distance is 3.14 Å, Gd–Gd 3.80 Å and Fe–Fe 3.87 Å.", "Formation energy: −2.814 eV per atom, from ferromagnetic hcp Gd (space group P6_3/mmc), ferromagnetic bcc Fe (space group Im-3m) and O₂ molecules.", "Magnetism: undecided, since the lowest states are too close to rank with confidence. One has a net moment of 3.5 μB per formula unit, and the results here are for another, which is antiferromagnetic, with no net moment. Fe spins are opposed in all of the Fe–Fe pairs at 3.87 Å and in all at 3.91 Å. Gd spins are opposed in all of the Gd–Gd pairs at 3.80 Å and in all at 3.94 Å. The spins form (011) layers 1.2 Å apart, two up and two down. The pairs of Fe spins that O bridges at over 140° are Fe–O–Fe at 3.87 Å (146°) and 3.91 Å (147°), all opposed. The moments within atomic spheres, whose radii are about 0.4 of each atom's shortest bond and so grow with it, are Gd ±6.91, Fe ±3.90 μB.", "This is the lowest state found from 37 collinear starts. On the structure relaxed from parallel spins, rougher runs with fewer k-points give the states these energies in meV per Gd or Fe atom, by the share of pairs that are opposed: this order (all of Fe–Fe at 3.88 Å, all at 3.92 Å, all of Gd–Gd at 3.81 Å and all at 3.95 Å), −122; all of Fe–Fe at 3.88 Å, all at 3.92 Å, none of Gd–Gd at 3.81 Å and all at 3.95 Å, −121; all of Fe–Fe at 3.88 Å, all at 3.92 Å, all of Gd–Gd at 3.81 Å and none at 3.95 Å, −121; Fe opposed to Gd, −9.8; parallel, 0. With each relaxed and with the full k-points, this state lies 125 meV per Gd or Fe atom below parallel spins. The list leaves out further states, from −121 up.", "Band gap (LAK): 2.14 eV, direct, at the zone-boundary point k = (0, 0.5, 0.5). Here k is in the reciprocal axes of the conventional cell."]}, "run_times": {"this_calculation": ["VASP, LAK single point, 22 runs (20 atoms, spin-polarised, light settings): from 13 min to 30 min (both of those: 36 k-points) on 4 vCPUs (AMD EPYC), summing to 7.2 h.", "VASP, LAK single point, 21 runs (spin-polarised): from 6.8 min (20 atoms, 36 k-points, light settings) to 49 min (40 atoms, 16 k-points, light settings) on 16 vCPUs, summing to 6.5 h.", "The learned potential PET-OMat, finite-difference Hessian to precondition DFT's relaxation, 3 runs (20 atoms): 11 to 16 s each on 4 vCPUs (Intel Xeon), summing to 39 s.", "VASP, LAK relaxation, 3 runs (20 atoms, spin-polarised): from 23 min to 48 min (both of those: 24 k-points, 4 steps) on 16 vCPUs (AMD EPYC), summing to 1.9 h.", "VASP, LAK single point with band energies (20 atoms, 96 k-points, bands at 121 k-points, spin-polarised): 40 min on 16 vCPUs (Intel Xeon).", "Together these used 174 vCPU-hours."]}}